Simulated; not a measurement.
{"property": "capture of carriers at a defect's level", "host": "monoclinic HfO₂", "formula": "HfO2", "space_group": "P2_1/c", "defect": "La on a site of Hf next to Ta on a site of Hf", "symbol": "La_Hf–Ta_Hf", "level": "(+1/0)", "series": ["Capture at the levels of La_Hf–Ta_Hf in monoclinic HfO₂", "Capture at the (+1/0) level of La_Hf in monoclinic HfO₂, alone and with a neighbouring defect", "Capture at the (+1/0) level of Ta_Hf in monoclinic HfO₂, alone and with a neighbouring defect"], "method": "Every value is calculated by DFT, and not measured, in our plane-wave PAW DFT code. Each is under its method's name: the screened hybrid HSE06; DD-r²SCAN, which is r²SCAN with a share of 1/ε∞ = 0.22 of unscreened exact exchange; the middle-range hybrid HISS; or plain r²SCAN, whose gap is too narrow. The cell has 144 sites, on r²SCAN's lattice, with one mean-value k-point and smooth cutoffs centred on 510 eV (HSE06 and HISS) and 540 eV (DD-r²SCAN and r²SCAN). Each charge's start came from a search of many sites, shapes and spins in r²SCAN and HSE06, on an earlier build. HSE06 relaxed those starts. To find two states that a downhill path joins, one charge's structure is then given the other charge and relaxed. Each method relaxed both states at those spins, and followed each along the line through the minima, with closed shells kept unpolarised. Lower electronic states were searched for at both minima's structures, and not at the other points. The points take a looser SCF tolerance than the default, which moved a test's energy by under 0.2 meV. Where the carrier leaves its orbital on the defect, the difference of the two curves is extended as a straight line. Levels have Kumagai and Oba's correction (Phys. Rev. B 89, 195205), and count from that method's own band edges. The ions beyond the cell are added, as a second vibration that a point charge displaces, to the relaxation energies, Huang–Rhys factors, light, barriers and cross-sections. Cross-sections follow Alkauskas, Yan and Van de Walle (Phys. Rev. B 90, 075202), on each method's anharmonic curves. All take HSE06's electron–phonon coupling with the bands within 26 meV of the edge, uncorrected for the cell's charge, and a point charge's Sommerfeld factor at HSE06's harmonic mean mass. That analysis is by our own code. There is no spin–orbit coupling, dispersion term, vibrational entropy or narrowing of the gap by vibrations.", "lab_check": {"result": "This kind missed most of the marks that were set before it was compared with measurements. Only its levels passed. The figures are HSE06's, mostly for Si, Ge and GaN, and no gate oxide or silicon nitride was checked.", "levels": "Passed in HSE06 and DD-r²SCAN, and missed in the other two. 55 of 57 were found, and missed by 0.13 eV on average (10% of the gap), and by up to 0.67. DD-r²SCAN's missed by 0.13, HISS's by 0.18 and r²SCAN's by 0.28. Differences within a host missed by 0.14 eV, which is 90% of their mean size, though those over 0.2 eV had the right sign in 93% of pairs. The only three in oxides (Ga₂O₃ and ZnO) were all about 0.4 eV too shallow (34 to 71% of their depth). HSE06's gaps of GaN and AlN are 8% too narrow, and the other hybrids' 5 to 16% too wide. Oxides' gaps may be further off.", "relaxation_energies": "Missed. 20 were too large by 0.17 eV on average (53% of the measured mean), as an offset and not a factor, and the other hybrids' were larger still. In GaN about 0.07 eV of that comes from how the measured ones are defined. Changes within a host were good to 28%, and those over 0.1 eV had the right sign in 96% of pairs. Ten phonon energies were 37% too low, largely as they leave out the ions beyond the cell.", "light": "Missed. All 16 energies were too low, by 0.45 eV on average (17%; DD-r²SCAN's missed by 12% and HISS's by 11%) and by up to 1.3 in ZnO, though changes over 0.2 eV within a host all had the right sign. Ten widths in GaN were within 11% on average, but their order was unreliable.", "cross_sections": "Missed badly. 30 of 44 got a value. The 16 that release under three times their relaxation energy were off by a median factor of 10, and by up to 10⁵. The other 14 were off by a median factor of about 6,000, and by up to 10¹⁰ or more, nearly all too low, as were all 7 at attractive centres.", "barriers": "Missed. The cross-sections' own had a value for only 11, which missed by 0.02 eV on average, or as much as their size. Of the 16 classical barriers on the curves, 8 were under 0.1 eV, and the rest were 0.12 to 2.3 eV. So a high barrier or a small cross-section here doesn't show that the real capture is slow."}, "known_error": "A random sample, of 69 levels of 25 defects, was repeated in HSE06 in a cell about twice as large, at one k-point. In gaps over 2 eV the levels moved by 0.3% of the gap on average, the relaxation energies by 1.5% of their mean and the barriers by 5% of theirs. In narrower gaps those were 1.3%, 7% and 27%, the last mostly in a few cases. Cross-sections typically moved under twofold, but at worst by over 10⁵ (in Ge). By the later, fuller set of those repeats, about one in nine distances between the minima, and one in seven Huang–Rhys factors, moved by 10% or more. Searching 26 crossings in all coordinates changed their barriers by about 20% of their mean, and lowered 5 by over 0.1 eV. In a small cell, VASP's HSE06 repeated 172 sums of the two relaxation energies to 0.3% of their mean in the wider gaps, and to 0.5% in the narrower. In one more it ended in another electronic state, and was 55% higher. A barrier that rests on an extended curve is rough. Searching 61 defects again, with three times the random moves, found a lower state at 7 of their 183 stable charges (4%).", "definitions": "Q is the mass-weighted distance along the straight line from the higher charge's minimum (x = 0) to the lower's (x = 1). A charge's relaxation energy is its energy at the other's structure above its own minimum. Its phonon energy is from the cell's curvature along Q about that minimum, and its Huang–Rhys factor counts the phonons in its relaxation. A barrier on the curves is the least classical energy at which the two states meet, with the carrier at its band's edge. Tunnelling or a crossing off the line can make a real activation energy far lower, and a repulsive centre's field adds to it. Marcus's is (released − λ)²/4λ, for the mean relaxation energy λ, where the two are within twofold. A capture is inverted if it releases more than the final charge's relaxation energy. Light's energies are vertical ones, between the level and that band's edge. They're given where they lie in the gap and both charges keep the carrier on the defect, and don't show that it glows. A width is at half height, for a Gaussian. It takes one vibration along the line for all those in the cell, and so is narrower than they would give wherever soft and stiff ones both take part. A cross-section is for direct capture by many phonons alone, into one final structure, and is the coefficient over √(3kT/m), with the density-of-states mass. It leaves out capture through excited or hydrogen-like states, other vibrations, Auger capture and light, so a real one can be far larger. The carrier is taken to be in its band, though many oxides trap holes by themselves. A host's atom between the sites, with an empty site beside it, has sometimes just swung aside by about 1 Å, with its bonds whole. A small v is a vacancy.", "notes_with_values_in_HSE06_unless_they_name_another_method": ["In this host HSE06 traps a hole with no defect, about 0.11 eV from its band's edge. So a defect binds one only by as much as its level is deeper than that."], "band_gap_eV": {"HSE06": 5.72, "DD-r²SCAN": 6.58, "HISS": 6.58, "r²SCAN": 4.59}, "level_above_valence_band_eV": {"HSE06": 0.62, "DD-r²SCAN": 1.06, "HISS": 1.04, "r²SCAN": 0.02}, "distance_between_the_minima_u½Å": {"HSE06": 3.66, "DD-r²SCAN": 3.85, "HISS": 3.74, "r²SCAN": 3.32}, "longest_move_of_an_atom_Å": {"HSE06": 0.24, "DD-r²SCAN": 0.27, "HISS": 0.27, "r²SCAN": 0.2}, "part_of_each_relaxation_energy_from_ions_beyond_the_cell_eV": 0.28, "states": [{"charge": 1, "net_spin_μB": 1, "structure_in_HSE06": "One Ta lies on a 7-fold site of Hf, with 7 O at 1.89 to 2.22 Å. One La lies on a 7-fold site of Hf, with 7 O at 2.29 to 2.42 Å. Those two atoms are 3.97 Å apart.", "relaxation_is_a_rough_one_from_an_extended_curve_in": "HSE06, DD-r²SCAN and r²SCAN", "relaxation_energy_eV": {"HSE06": 1.11, "DD-r²SCAN": 1.24, "HISS": 1.31, "r²SCAN": 0.73}, "phonon_energy_meV": {"HSE06": 25, "DD-r²SCAN": 25, "HISS": 27, "r²SCAN": 21}, "Huang_Rhys_factor": {"HSE06": 36.0, "DD-r²SCAN": 41.0, "HISS": 41.0, "r²SCAN": 25.0}}, {"charge": 0, "net_spin_μB": 0, "structure_in_HSE06": "One Ta lies on a 7-fold site of Hf, with 7 O at 1.88 to 2.20 Å. One La lies on a 7-fold site of Hf, with 7 O at 2.23 to 2.42 Å. Those two atoms are 3.99 Å apart.", "relaxation_energy_eV": {"HSE06": 1.57, "DD-r²SCAN": 1.65, "HISS": 1.75, "r²SCAN": 1.23}, "phonon_energy_meV": {"HSE06": 28, "DD-r²SCAN": 27, "HISS": 29, "r²SCAN": 27}, "Huang_Rhys_factor": {"HSE06": 50.0, "DD-r²SCAN": 53.0, "HISS": 54.0, "r²SCAN": 39.0}}], "electron_capture": {"reaction": "La_Hf–Ta_Hf(+1) + e⁻ → La_Hf–Ta_Hf(0)", "centre": "attractive", "energy_released_eV": {"HSE06": 5.1, "DD-r²SCAN": 5.52, "HISS": 5.54, "r²SCAN": 4.57}, "barrier_rests_on_an_extended_curve_in": "DD-r²SCAN", "Marcus's_barrier_eV": {"HSE06": "over 2.5", "DD-r²SCAN": "over 2.5", "HISS": "over 2.5", "r²SCAN": "over 2.5"}, "emitted_light_eV": {"HSE06": 3.53, "DD-r²SCAN": 3.86, "HISS": 3.79, "r²SCAN": 3.34}, "its_width_at_0_K_eV": {"HSE06": 0.61, "DD-r²SCAN": 0.61, "HISS": 0.64, "r²SCAN": 0.56}, "doubts_on_the_cross_section": "In HSE06 the capture releases over three times its relaxation energy, where one vibration gives far too little, and other routes usually take over. An attractive centre often captures much faster through its hydrogen-like states.", "direct_multiphonon_cross_section_at_300_K_cm²": {"HSE06": "under 1e-24", "DD-r²SCAN": "under 1e-24", "HISS": "under 1e-24", "r²SCAN": "under 1e-24"}, "in_HSE06": {"coupling_eV_per_u½Å": 0.026, "coupling_taken_at": "La_Hf–Ta_Hf(+1)", "Sommerfeld_factor_at_300_K": 10.0}}, "hole_capture": {"reaction": "La_Hf–Ta_Hf(0) + h⁺ → La_Hf–Ta_Hf(+1)", "centre": "neutral", "energy_released_eV": {"HSE06": 0.62, "DD-r²SCAN": 1.06, "HISS": 1.04, "r²SCAN": 0.02}, "barrier_rests_on_an_extended_curve_in": "HSE06, DD-r²SCAN and r²SCAN", "barrier_on_the_curves_eV": {"HSE06": 0.07, "DD-r²SCAN": 0.01, "HISS": 0.02}, "Marcus's_barrier_eV": {"HSE06": 0.1, "DD-r²SCAN": 0.02, "HISS": 0.04, "r²SCAN": 0.24}, "absorbed_light_that_frees_the_carrier_eV": {"HSE06": 2.19, "DD-r²SCAN": 2.72, "HISS": 2.79, "r²SCAN": 1.25}, "direct_multiphonon_cross_section_at_300_K_cm²": {"HSE06": 8.3e-16, "DD-r²SCAN": 7.7e-15, "HISS": 5e-15, "r²SCAN": 4e-18}, "its_range_among_the_hybrids_in_decades": 1.0, "in_HSE06": {"coupling_eV_per_u½Å": 0.014, "coupling_taken_at": "La_Hf–Ta_Hf(+1)", "Sommerfeld_factor_at_300_K": 1.0, "coefficient_at_300_K_cm³_per_s": 5.5e-09, "cross_section_cm²": {"150 K": 5.7e-16, "450 K": 1e-15}, "its_activation_energy_near_300_K_eV": 0.02}}, "agreement_between_methods": {"the_level_lies": {"in the gap's lower half": "HSE06, DD-r²SCAN, HISS and r²SCAN"}, "the_lower_barrier_on_the_curves_is": {"the hole's": "HSE06, DD-r²SCAN, HISS and r²SCAN"}, "the_electron's_capture_is": {"inverted": "HSE06, DD-r²SCAN, HISS and r²SCAN"}, "the_hole's_capture_is": {"not inverted": "HSE06, DD-r²SCAN, HISS and r²SCAN"}, "range_of_λ_among_the_hybrids_as_percent_of_its_mean": 13}, "atoms_in_HSE06": {"orbital_that_takes_the_carrier": "By Löwdin's projections at x = 0.5 and one k-point, which can make like atoms differ, it has 38% on O9 (mostly p) and 35% on O13 (mostly p), and 8% on the half of the atoms that is furthest from the defect.", "bonds_and_near_distances_that_change_most_Å_from_+1_to_0": ["O9–O13 2.09 → 2.41", "Hf2–O13 2.492 → 2.352", "O9–La1 2.349 → 2.229", "O15–Hf2 2.095 → 2.214", "Hf3–O13 2.204 → 2.086", "Hf1–O14 2.061 → 2.134", "Hf2–O9 2.040 → 1.972"], "columns": "atom | place at x = 0, in Å from the defect's middle | move to x = 1, in Å | moments at x = 0 and 1, in μB | Bader charges likewise", "nearest_atoms": ["Ta1 | 1.40 1.39 -0.20 | 0.00 -0.02 -0.01 | 0.00 0.00 | 3.09 3.09", "La1 | -1.40 -1.39 0.20 | -0.08 0.04 0.00 | 0.04 0.00 | 2.21 2.18", "O1 | -0.20 0.43 -0.49 | -0.01 0.01 0.00 | 0.00 0.00 | -1.28 -1.28", "O2 | 0.27 2.82 0.48 | 0.01 0.00 -0.01 | 0.00 0.00 | -1.31 -1.32", "O3 | 2.92 2.43 -1.13 | 0.00 -0.01 0.00 | 0.00 0.00 | -1.38 -1.38", "O4 | 2.01 -0.02 1.17 | 0.00 -0.04 -0.01 | 0.00 0.00 | -1.37 -1.38", "O5 | 0.70 1.99 -2.07 | 0.00 -0.01 -0.01 | 0.00 0.00 | -1.33 -1.34", "O6 | 2.50 2.39 1.42 | 0.00 -0.03 -0.01 | 0.00 0.00 | -1.39 -1.39", "O7 | 2.42 -0.18 -1.38 | 0.00 0.00 0.00 | 0.00 0.00 | -1.40 -1.40", "O8 | -2.30 -2.89 -1.30 | -0.01 -0.01 -0.01 | 0.00 0.00 | -1.39 -1.40", "O9 | 0.69 -2.36 0.63 | -0.24 -0.03 -0.03 | 0.44 0.00 | -1.08 -1.35", "O10 | -0.71 -0.61 2.31 | 0.00 0.01 0.00 | 0.01 0.00 | -1.34 -1.35", "O11 | -2.71 -2.94 1.49 | -0.03 -0.01 0.01 | 0.00 0.00 | -1.39 -1.39", "Hf1 | 0.96 -1.67 2.59 | 0.01 -0.06 -0.12 | 0.00 0.00 | 2.74 2.75", "Hf2 | 1.43 -4.01 -0.31 | 0.00 0.11 0.11 | 0.00 0.00 | 2.77 2.76", "O13 | 2.56 -2.73 1.50 | 0.10 -0.08 -0.02 | 0.44 0.00 | -1.12 -1.40", "O14 | 1.64 -0.20 3.87 | 0.00 -0.02 -0.04 | 0.00 0.00 | -1.40 -1.41", "Hf3 | 3.17 -4.33 2.88 | 0.01 0.04 -0.03 | 0.02 0.00 | 2.77 2.77", "O15 | 2.48 -5.43 -1.43 | 0.00 0.01 0.02 | 0.00 0.00 | -1.41 -1.41"]}, "curves_in_HSE06": {"columns": "x | Q in u½Å | the cell's energy in eV above its own minimum, of La_Hf–Ta_Hf(+1) | of La_Hf–Ta_Hf(0). Brackets mark a point that the curve leaves out, as one charge's electrons are changing their state there or before it, and a dash one that wasn't obtained.", "points": ["-1.42 | -5.19 | 2.619 | (7.968)", "-1.07 | -3.92 | 1.420 | 5.855", "-0.73 | -2.66 | 0.620 | 3.996", "-0.38 | -1.40 | 0.162 | 2.505", "0.00 | 0.00 | 0.000 | 1.285", "0.25 | 0.92 | 0.062 | 0.714", "0.50 | 1.83 | 0.232 | 0.314", "0.75 | 2.75 | 0.477 | 0.078", "1.00 | 3.66 | (0.659) | 0.000", "1.33 | 4.88 | (0.791) | 0.138", "1.70 | 6.21 | (1.233) | 0.600", "2.06 | 7.55 | (2.012) | 1.403", "2.44 | 8.95 | (3.188) | 2.605"]}, "host_crystal": {"primitive_cell_Å": ["5.1136 0.0000 -0.0068", "0.0000 5.1816 0.0000", "-0.8647 0.0000 5.2237"], "supercell_matrix": [[-1, 2, -1], [1, 2, 1], [2, -1, -1]], "nearest_image_Å": 12.4, "means_over_directions_in_r²SCAN": {"optical_permittivity": 4.55, "static_permittivity": 17.6, "mean_longitudinal_optical_phonon_meV": 83}, "masses_of_one_band_and_valley_in_HSE06": {"electron": {"density_of_states": 1.6, "harmonic_mean": 1.3}, "hole": {"density_of_states": 3.1, "harmonic_mean": 2.7}}}, "run_times": ["HSE06 relaxation and search for lower electronic states in our DFT code, 3 runs (144 atoms): 29 to 34 s each on one H100.", "HSE06 in our DFT code: both charges' relaxations, the points of both curves, and the searches for lower electronic states (144 atoms): 310 s on one H100.", "HSE06 relaxation of the perfect supercell, and band edges in the primitive cell, in our DFT code (144 atoms): 19 s on one H200.", "HSE06 electron–phonon couplings with the band edges in our DFT code (144 atoms): 112 s on one H100.", "DD-r²SCAN in our DFT code: both charges' relaxations, the points of both curves, and the searches for lower electronic states (144 atoms): 358 s on one H100.", "DD-r²SCAN relaxation of the perfect supercell, and band edges in the primitive cell, in our DFT code (144 atoms): 17 s on one H200.", "HISS in our DFT code: both charges' relaxations, the points of both curves, and the searches for lower electronic states (144 atoms): 295 s on one H100.", "HISS relaxation of the perfect supercell, and band edges in the primitive cell, in our DFT code (144 atoms): 49 s on one H200.", "r²SCAN in our DFT code: both charges' relaxations, the points of both curves, and the searches for lower electronic states (144 atoms): 1,501 s on 32 vCPUs (AMD EPYC 9755).", "r²SCAN relaxation of the perfect supercell, and band edges in the primitive cell, in our DFT code (144 atoms): 20 s on 32 vCPUs (AMD EPYC)."]}